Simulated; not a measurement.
{"title": "Al(CH₃)₃(g) + H* → Al(CH₃)₂* + CH₄(g), at a surface P atom on H-covered In₀.₅Ga₀.₅P(001)-2×2", "sort": "exchange with a surface group", "process": "epitaxy on In₀.₅Ga₀.₅P from the vapour, or its doping, pretreatment or contamination", "equation": "Al(CH₃)₃(g) + H* → Al(CH₃)₂* + CH₄(g)", "surface": "H-covered In₀.₅Ga₀.₅P(001)-2×2: rows of P dimers. One atom of each dimer bears H. The site is a surface P atom. In the equation, * marks a group on the surface.", "molecules": ["trimethylaluminium"], "series": [{"series": "exchange with a surface group, as the crystal changes (reaction: Al(CH₃)₃(g) + H* → Al(CH₃)₂* + CH₄(g); face: (001)-2×2; cover of the other sites: H; at a surface P atom)", "what_changes": "the crystal", "here": "In₀.₅Ga₀.₅P"}, {"series": "exchange with a surface group, as the reaction changes (crystal: In₀.₅Ga₀.₅P; face: (001)-2×2; cover of the other sites: H; at a surface P atom)", "what_changes": "the reaction", "here": "Al(CH₃)₃(g) + H* → Al(CH₃)₂* + CH₄(g)"}], "method": {"slab": "The slab has 7 atomic layers, and was built at the weighted mean of the r²SCAN+rVV10 lattice constants of GaP and InP. Its atoms are in one fixed random arrangement, apart from the site's, and other arrangements would give other values. Its lowest two layers are held, as is the underside's ending of H on three dangling bonds in four. The top's reconstruction and cover were chosen, and weren't tested against others. For this record DFT relaxed all but the 28 held atoms of the slab's 72 (Ga₁₂In₁₂P₃₂H₁₆), in a periodic cell of 11.32 by 11.32 Å at 90° (1.28 nm²) that is 27.5 Å high.", "dft": "Plane-wave PAW DFT in our DFT code, with a cutoff of 510 eV (around which the plane waves fade out), a 2×2 mesh of k-points shifted from Γ by 0.5 and 0.5 of a step, Gaussian smearing of 0.02 eV and a dipole correction. Each gas is one molecule in a box, at the same cutoff. Structures were converged on r²SCAN+rVV10's own forces, to 0.03 eV/Å unless a doubt says otherwise, by our optimiser, in which a learned potential only chooses the next point. Each energy is then a single point with a search for lower electronic states, magnetic ones included. The values in HSE06-D3(BJ), rev-vdW-DF2, RPBE and ωB97M-V are such single points on r²SCAN+rVV10's structures, and not those methods' own minima or saddles. RPBE has no dispersion term, so can put a state that dispersion binds, as it does a large adsorbed molecule, far too high.", "search": "Paths were searched with the potential PET-MAD (PET-MAD-S 1.6, learned from r²SCAN without spin), with D3(BJ) added. From 1 choice of reacting atoms it relaxed 132 poses with the bonds half made, tried to climb from 17 of them to saddles, and drove the bonds from 10 other starts, and found 11 paths, repeats included. 3 of the lowest paths were then tried in DFT. The record gives one that runs downhill from the gas if there is one, and otherwise the lowest, preferring those without side reactions. Each saddle has a negative curvature in DFT, and was followed down on both sides. A lower path, or another reaction altogether, may exist. Any barrier between the gas and the path's start wasn't searched for in DFT.", "zero_point_terms": "They are harmonic, from the vibrations of 18 atoms at and around the reacting bonds, with all the others held. Each is for r²SCAN+rVV10's own states, and needn't suit a method whose value is between others.", "warnings": "The optimiser's points go through the program's interface for dynamics, which can warn of a trajectory's energy whenever the search jumps to an unrelated structure. A real change of electronic state at a given structure shows against its single point, and is then listed as a doubt."}, "known_errors": ["This sort of step hasn't been checked against measurements. Where 17 of our saddles' energies from the gas were set against experiments, mostly for small molecules on silicon and metals, r²SCAN+rVV10 was off by 0.38 eV on average (70% of their mean size), and too low in 16. On the same structures the error was 0.30 eV (55%) in rev-vdW-DF2, 0.28 eV (51%) in RPBE.", "In 94 random steps of this kind, a second search with two to four times the tries found a path more than 0.1 eV lower, or one with no barrier, in 6, where barriers averaged 1.0 eV. Six slower ones hadn't ended, and neither search can find a mechanism that wasn't among its routes.", "On our structures, mostly of non-metals, VASP's single points repeated 133 of r²SCAN+rVV10's barriers to 0.008 eV on average (1% of their mean size), and 159 reaction energies to 0.012 eV (1%). A finer k-mesh moved such values by under 0.01 eV on average (under 1%), and by 0.17 eV at most.", "Energies are electronic ones, extrapolated to no smearing, with no zero-point, thermal or entropy terms and no spin–orbit coupling. They hold for this slab and coverage, and the slab's size wasn't varied for this case."], "reacting_bonds": {"site_and_mechanism": "the molecule's C atom bonds to the surface group's H atom, and the rest of the molecule stays on the surface", "bonds_to_form": ["C74–H71"], "bonds_to_break": ["Al73–C74", "P4–H71"], "pairs_that_the_search_drew_together": ["Al73–P4"]}, "outcome": "One saddle was found on the path.", "values": [{"quantity": "barrier", "definition": "The energy of the saddle less that of the path's start.", "eV": {"r²SCAN+rVV10": 0.87, "HSE06-D3(BJ)": 0.9, "rev-vdW-DF2": 0.82, "RPBE": 0.69, "ωB97M-V": 1.17}, "agreement": "The slab's 4 methods with dispersion span 0.35 eV, or 40% of r²SCAN+rVV10's value.", "zero_point_term_to_add_eV": {"r²SCAN+rVV10": -0.07}}, {"quantity": "saddle's energy from the gas", "definition": "The energy of the saddle less that of the reactants apart. It's negative where the saddle lies below the gas's level.", "eV": {"r²SCAN+rVV10": -0.28, "HSE06-D3(BJ)": -0.44, "rev-vdW-DF2": -0.2, "RPBE": 0.55, "ωB97M-V": -0.01}, "agreement": "The slab's 4 methods with dispersion agree on the sign, and span 0.43 eV, or 154% of r²SCAN+rVV10's value. RPBE, without dispersion, has the opposite sign to r²SCAN+rVV10.", "zero_point_term_to_add_eV": {"r²SCAN+rVV10": -0.02}}, {"quantity": "reverse barrier", "definition": "The energy of the saddle less that of the path's end.", "eV": {"r²SCAN+rVV10": 0.93, "HSE06-D3(BJ)": 0.95, "rev-vdW-DF2": 0.92, "RPBE": 0.91, "ωB97M-V": 1.18}, "agreement": "The slab's 4 methods with dispersion span 0.26 eV, or 28% of r²SCAN+rVV10's value.", "zero_point_term_to_add_eV": {"r²SCAN+rVV10": -0.14}}, {"quantity": "adsorption energy", "definition": "The energy of the path's start less that of the reactants apart. It's negative where the gas binds, before it reacts. Only places near the reacting sites were searched.", "eV": {"r²SCAN+rVV10": -1.15, "HSE06-D3(BJ)": -1.34, "rev-vdW-DF2": -1.02, "RPBE": -0.13, "ωB97M-V": -1.18}, "agreement": "The slab's 4 methods with dispersion agree on the sign, and span 0.32 eV, or 28% of r²SCAN+rVV10's value. RPBE, without dispersion, has the same sign as r²SCAN+rVV10.", "zero_point_term_to_add_eV": {"r²SCAN+rVV10": 0.05}}, {"quantity": "reaction energy", "definition": "The energy of the products apart less that of the reactants apart. It's negative where the step releases energy. The surface after was relaxed from this path's end, and may not be in its lowest form.", "eV": {"r²SCAN+rVV10": -0.94, "HSE06-D3(BJ)": -1.1, "rev-vdW-DF2": -0.92, "RPBE": -0.53, "ωB97M-V": -0.89}, "agreement": "The slab's 4 methods with dispersion agree on the sign, and span 0.21 eV, or 22% of r²SCAN+rVV10's value. RPBE, without dispersion, has the same sign as r²SCAN+rVV10.", "zero_point_term_to_add_eV": {"r²SCAN+rVV10": 0.07}}, {"quantity": "reaction energy to the lowest product found", "definition": "The same equation's energy, to the lowest product of a separate search over sites and conformers, which a learned potential proposed and DFT relaxed. No path to that product was calculated. This case's series take this value. In it P4 is bonded to P5, Ga12, Al73 and In14; Al73 is bonded to C82, C78, P4 and P1.", "eV": {"r²SCAN+rVV10": -1.63, "HSE06-D3(BJ)": -1.78, "rev-vdW-DF2": -1.54, "RPBE": -1.11, "ωB97M-V": -1.51}, "agreement": "The slab's 4 methods with dispersion agree on the sign, and span 0.27 eV, or 17% of r²SCAN+rVV10's value. RPBE, without dispersion, has the same sign as r²SCAN+rVV10."}, {"quantity": "reaction energy before anything leaves", "definition": "The energy of the path's end less that of the reactants apart.", "eV": {"r²SCAN+rVV10": -1.21, "HSE06-D3(BJ)": -1.39, "rev-vdW-DF2": -1.11, "RPBE": -0.36, "ωB97M-V": -1.19}, "agreement": "The slab's 4 methods with dispersion agree on the sign, and span 0.28 eV, or 23% of r²SCAN+rVV10's value. RPBE, without dispersion, has the same sign as r²SCAN+rVV10.", "zero_point_term_to_add_eV": {"r²SCAN+rVV10": 0.12}}, {"quantity": "desorption energy of what leaves", "definition": "The energy of the products apart less that of the path's end. It includes the surface's relaxation afterwards, and no barrier to it was searched for.", "eV": {"r²SCAN+rVV10": 0.27, "HSE06-D3(BJ)": 0.29, "rev-vdW-DF2": 0.19, "RPBE": -0.17, "ωB97M-V": 0.3}, "agreement": "The slab's 4 methods with dispersion agree on the sign, and span 0.11 eV, or 41% of r²SCAN+rVV10's value. RPBE, without dispersion, has the opposite sign to r²SCAN+rVV10.", "zero_point_term_to_add_eV": {"r²SCAN+rVV10": -0.05}}], "rate_constants": {"about": "log₁₀ of rates in s⁻¹ over one saddle at one site, by harmonic transition-state theory. Each takes its method's energies, and r²SCAN+rVV10's quantum vibrations of the atoms that the zero-point terms cover, with those under 50 cm⁻¹ raised to that. The spread is that of the methods with dispersion. It isn't the whole error, since tunnelling, other paths, anharmonic motion and the other atoms' entropy are left out. None is given where a barrier is too low for the theory, or from a molecule that the method binds by under 3kT. They haven't been checked against measurements, and aren't rates of growth or etching.", "tables": [{"of": "From the gas over the saddle. It's for a free site and an ideal gas at 1 Torr, and holds while adsorbed molecules mostly desorb again. None is given where they would mostly fill the site.", "rates": [{"celsius": 400, "log10_per_second": {"r²SCAN+rVV10": 2.5, "HSE06-D3(BJ)": 3.7, "rev-vdW-DF2": 1.8, "RPBE": -3.7, "ωB97M-V": 0.4}, "spread_in_decades": 3.3}, {"celsius": 550, "log10_per_second": {"r²SCAN+rVV10": 2.2, "HSE06-D3(BJ)": 3.2, "rev-vdW-DF2": 1.7, "RPBE": -2.9, "ωB97M-V": 0.5}, "spread_in_decades": 2.7}, {"celsius": 700, "log10_per_second": {"r²SCAN+rVV10": 2.0, "HSE06-D3(BJ)": 2.8, "rev-vdW-DF2": 1.6, "RPBE": -2.3, "ωB97M-V": 0.6}, "spread_in_decades": 2.2}]}, {"of": "From the path's start over the saddle. The molecule can desorb instead, so this doesn't rank gases by how readily they react.", "rates": [{"celsius": 400, "log10_per_second": {"r²SCAN+rVV10": 7.2, "HSE06-D3(BJ)": 7.0, "rev-vdW-DF2": 7.5, "RPBE": null, "ωB97M-V": 4.9}, "spread_in_decades": 2.6}, {"celsius": 550, "log10_per_second": {"r²SCAN+rVV10": 8.3, "HSE06-D3(BJ)": 8.1, "rev-vdW-DF2": 8.6, "RPBE": null, "ωB97M-V": 6.5}, "spread_in_decades": 2.1}, {"celsius": 700, "log10_per_second": {"r²SCAN+rVV10": 9.1, "HSE06-D3(BJ)": 8.9, "rev-vdW-DF2": 9.3, "RPBE": null, "ωB97M-V": 7.5}, "spread_in_decades": 1.8}]}, {"of": "Backwards from the path's end over the saddle. The molecule can desorb instead, so this doesn't rank gases by how readily they react.", "rates": [{"celsius": 400, "log10_per_second": {"r²SCAN+rVV10": 5.4, "HSE06-D3(BJ)": 5.3, "rev-vdW-DF2": null, "RPBE": null, "ωB97M-V": 3.5}}, {"celsius": 550, "log10_per_second": {"r²SCAN+rVV10": 6.5, "HSE06-D3(BJ)": 6.4, "rev-vdW-DF2": null, "RPBE": null, "ωB97M-V": 4.9}}, {"celsius": 700, "log10_per_second": {"r²SCAN+rVV10": null, "HSE06-D3(BJ)": null, "rev-vdW-DF2": null, "RPBE": null, "ωB97M-V": 5.9}}]}]}, "states": {"about": "All of these are r²SCAN+rVV10's, unless a key names another method. An atom's number is its place in the cell, and a bonded neighbour is any atom within about 1.3 times the sum of the covalent radii, which at a saddle can be a mere contact. Energies count from the surface before the step, with any arriving gas far away. An imaginary wavenumber is from DFT's curvature along a direction that the optimiser's model gave, so its size is a lower limit. Stiff vibrations are the harmonic ones above 1300 cm⁻¹, of the atoms around the reacting bonds alone. Bader's charges are left out where their basins were doubtful, and on a slab with covalent bonds between like atoms, where their signs can mislead. Löwdin's are on another scale, and are too positive by the electrons that their orbitals miss, as their mean shows. A slab's gap and edges are those of the whole thin slab at its k-points, surface states and underside included, so they aren't the material's own. Those points omit Γ, so they can overstate even the slab's gap, and serve only to compare states. Where a molecule has no bound empty level, its LUMO is a state of its box. The dipole is the whole cell's, and is positive where its positive end is on top.", "in_order": [{"state": "the surface before the step", "is": "a minimum", "lengths_Å": {"P4–H71": 1.41}, "stiff_vibrations_per_cm": [2398], "bonded_neighbours_Å": {"P4": "H71 1.41, P5 2.23, Ga12 2.43, In14 2.59", "H71": "P4 1.41"}, "loewdin_charges_e": {"P4": 0.12, "H71": 0.06, "mean of all atoms": 0.03}, "gap_eV": {"r²SCAN+rVV10": 1.76, "HSE06-D3(BJ)": 2.25}, "band_edges_from_the_vacuum_eV": {"r²SCAN+rVV10": {"highest_filled": -5.1, "lowest_empty": -3.34}, "HSE06-D3(BJ)": {"highest_filled": -5.35, "lowest_empty": -3.1}}, "dipole_e_Å": -0.21}, {"state": "the arriving gas", "is": "a molecule of AlC₃H₉", "lengths_Å": {"Al73–C74": 1.95}, "bonded_neighbours_Å": {"Al73": "C82 1.95, C78 1.95, C74 1.95", "C74": "H76 1.09, H77 1.09, H75 1.10, Al73 1.95"}, "loewdin_charges_e": {"Al73": 1.21, "C74": -0.89, "mean of all atoms": 0.03}, "homo_lumo_gap_eV": {"r²SCAN+rVV10": 5.76, "HSE06-D3(BJ)": 6.41}}, {"state": "the path's start", "is": "a minimum", "energy_eV": -1.15, "lengths_Å": {"C74–H71": 3.16, "Al73–C74": 1.97, "P4–H71": 1.41, "Al73–P4": 4.03}, "bonded_neighbours_Å": {"P4": "H71 1.41, P5 2.22, Ga12 2.44, In14 2.59", "H71": "P4 1.41", "Al73": "C74 1.97, C82 1.98, C78 2.00, P5 2.52", "C74": "H76 1.09, H75 1.10, H77 1.10, Al73 1.97"}, "loewdin_charges_e": {"P4": 0.12, "H71": 0.07, "Al73": 0.94, "C74": -0.86, "mean of all atoms": 0.03}, "gap_eV": {"r²SCAN+rVV10": 1.77, "HSE06-D3(BJ)": 2.28}, "dipole_e_Å": -0.5, "other_bonds_since_the_reactants": "P5–Al73 formed"}, {"state": "the saddle", "is": "a saddle", "energy_eV": -0.28, "lengths_Å": {"C74–H71": 1.5, "Al73–C74": 2.11, "P4–H71": 1.67, "Al73–P4": 3.36}, "angles_deg": {"Al73–C74–H71": 76, "P4–H71–C74": 168}, "imaginary_wavenumber_per_cm": 1006, "bonded_neighbours_Å": {"P4": "H71 1.67, P5 2.22, Ga12 2.41, In14 2.57", "H71": "P4 1.67", "Al73": "C82 1.96, C78 1.97, C74 2.11, P5 2.45", "C74": "H75 1.09, H76 1.09, H77 1.11, Al73 2.11"}, "loewdin_charges_e": {"P4": -0.06, "H71": 0.16, "Al73": 0.96, "C74": -0.8, "mean of all atoms": 0.03}, "gap_eV": {"r²SCAN+rVV10": 1.76, "HSE06-D3(BJ)": 2.26}, "dipole_e_Å": -0.24, "other_bonds_since_the_reactants": "P5–Al73 formed"}, {"state": "the path's end", "is": "a minimum", "energy_eV": -1.21, "lengths_Å": {"C74–H71": 1.1, "Al73–C74": 2.73, "P4–H71": 2.84, "Al73–P4": 3.67}, "bonded_neighbours_Å": {"P4": "P5 2.24, Ga12 2.39, In14 2.54", "H71": "C74 1.10", "Al73": "C82 1.94, C78 1.95, P5 2.35", "C74": "H76 1.09, H75 1.09, H77 1.09, H71 1.10"}, "loewdin_charges_e": {"P4": -0.21, "H71": 0.2, "Al73": 0.99, "C74": -0.63, "mean of all atoms": 0.03}, "gap_eV": {"r²SCAN+rVV10": 1.71, "HSE06-D3(BJ)": 2.2}, "dipole_e_Å": 0.13, "other_bonds_since_the_reactants": "P5–Al73 formed"}, {"state": "the surface after the step", "is": "a minimum", "lengths_Å": {"Al73–P4": 3.59}, "bonded_neighbours_Å": {"P4": "P5 2.24, Ga12 2.40, In14 2.55", "Al73": "C82 1.94, C78 1.95, P5 2.33"}, "loewdin_charges_e": {"P4": -0.19, "Al73": 1.01, "mean of all atoms": 0.03}, "gap_eV": {"r²SCAN+rVV10": 1.7, "HSE06-D3(BJ)": 2.19}, "band_edges_from_the_vacuum_eV": {"r²SCAN+rVV10": {"highest_filled": -4.78, "lowest_empty": -3.08}, "HSE06-D3(BJ)": {"highest_filled": -5.03, "lowest_empty": -2.84}}, "dipole_e_Å": -0.02, "other_bonds_since_the_reactants": "P5–Al73 formed"}, {"state": "the leaving gas", "is": "a molecule of CH₄", "lengths_Å": {"C74–H71": 1.09}, "bonded_neighbours_Å": {"H71": "C74 1.09", "C74": "H75 1.09, H76 1.09, H77 1.09, H71 1.09"}, "loewdin_charges_e": {"H71": 0.21, "C74": -0.65, "mean of all atoms": 0.04}, "homo_lumo_gap_eV": {"r²SCAN+rVV10": 9.74, "HSE06-D3(BJ)": 10.18}}]}, "structures": {"about": "Positions in Å of the reacting groups and the atoms that hold them, with the vacuum along +z. The slab is periodic in its plane, so two bonded atoms may be printed a cell apart. The minima and saddles are r²SCAN+rVV10's.", "the path's start": "P4 6.33 4.93 15.08; P5 4.82 6.56 15.12; Ga12 5.46 2.96 13.93; In14 8.48 5.99 14.09; H71 6.45 4.62 16.45; Al73 3.88 7.14 17.38; C74 4.16 5.50 18.45; H75 3.92 4.57 17.92; H76 5.20 5.42 18.78; H77 3.55 5.51 19.35; C78 2.04 7.53 16.70; H79 1.41 7.98 17.47; H80 2.13 8.27 15.88; H81 1.50 6.66 16.30; C82 4.88 8.77 17.84; H83 4.78 9.55 17.08; H84 4.52 9.21 18.78; H85 5.95 8.59 17.99", "the saddle": "P4 6.33 4.90 15.24; P5 4.84 6.55 15.05; Ga12 5.50 3.02 13.97; In14 8.41 5.94 14.14; H71 5.80 4.92 16.83; Al73 4.56 6.70 17.47; C74 5.09 4.77 18.14; H75 4.49 3.91 17.86; H76 6.05 4.42 18.53; H77 4.60 5.21 19.04; C78 2.65 7.03 17.80; H79 2.41 7.17 18.85; H80 2.35 7.96 17.29; H81 1.99 6.24 17.42; C82 5.90 7.95 18.17; H83 5.66 8.99 17.91; H84 5.95 7.91 19.26; H85 6.92 7.75 17.81", "the path's end": "P4 6.40 4.82 15.40; P5 4.92 6.46 15.04; Ga12 5.55 3.08 14.01; In14 8.34 5.88 14.13; H71 4.68 4.93 17.65; Al73 4.22 7.19 17.16; C74 4.01 4.82 18.51; H75 3.58 3.83 18.43; H76 4.61 4.91 19.42; H77 3.19 5.54 18.55; C78 2.35 7.73 17.12; H79 1.95 8.12 18.06; H80 2.26 8.53 16.37; H81 1.69 6.93 16.78; C82 5.59 7.82 18.39; H83 5.76 8.89 18.24; H84 5.31 7.69 19.44; H85 6.55 7.31 18.24"}, "run_times": ["relaxations with the learned potential PET-MAD and D3(BJ) (72 atoms): 20 s on 8 vCPUs (AMD EPYC).", "search for the step's paths with the learned potential PET-MAD and D3(BJ), 2 runs (85 atoms): 1,313 to 1,558 s each on 16 vCPUs (AMD EPYC).", "r²SCAN+rVV10 relaxation in our DFT code, with the learned potential PET-MAD choosing the steps, 11 runs (72 to 85 atoms): 34 to 199 s each on 16 vCPUs (AMD EPYC, AMD EPYC 9755, Intel Xeon, Intel Xeon Platinum 8259CL).", "r²SCAN+rVV10 single point in our DFT code, with a search for lower electronic states, 14 runs (72 to 85 atoms): 65 to 270 s each on 16 vCPUs (AMD EPYC, Intel Xeon).", "r²SCAN+rVV10 relaxation of a molecule in our DFT code, with the learned potential PET-MAD choosing the steps, 2 runs (5 to 13 atoms): 23 to 25 s each on 8 vCPUs (AMD EPYC, Intel Xeon).", "r²SCAN+rVV10 single point of a molecule in our DFT code, with a search for lower electronic states, 2 runs (5 to 13 atoms): 24 to 28 s each on 8 vCPUs (AMD EPYC, Intel Xeon).", "r²SCAN+rVV10 search for saddles and their ends in our DFT code, with the learned potential PET-MAD choosing the steps (85 atoms): 967 s on 16 vCPUs (Intel Xeon 6975P-C).", "search for the lowest product with the learned potential PET-MAD and D3(BJ), 2 runs (85 atoms): 265 to 279 s each on 16 vCPUs (AMD EPYC).", "rev-vdW-DF2 single point in our DFT code, with a search for lower electronic states, 2 runs (72 to 80 atoms): 47 to 194 s each on 16 vCPUs (AMD EPYC, Intel Xeon).", "RPBE single point in our DFT code, with a search for lower electronic states, 2 runs (72 to 80 atoms): 37 to 103 s each on 16 vCPUs (AMD EPYC, Intel Xeon).", "HSE06-D3(BJ) single point in our DFT code, with a search for lower electronic states (80 atoms): 31 s on one H100.", "ωB97M-V single point in our DFT code, with a search for lower electronic states (80 atoms): 48 s on one H100.", "rev-vdW-DF2 single point of a molecule in our DFT code, with a search for lower electronic states, 2 runs (5 to 13 atoms): 16 to 20 s each on 8 vCPUs (AMD EPYC, Intel Xeon).", "RPBE single point of a molecule in our DFT code, with a search for lower electronic states, 2 runs (5 to 13 atoms): 9 to 10 s each on 8 vCPUs (AMD EPYC, Intel Xeon).", "HSE06-D3(BJ) single point of a molecule in our DFT code, with a search for lower electronic states, 2 runs (5 to 13 atoms): 21 to 24 s each on 8 vCPUs (AMD EPYC, Intel Xeon).", "ωB97M-V single point of a molecule in our DFT code, with a search for lower electronic states, 2 runs (5 to 13 atoms): 46 to 51 s each on 8 vCPUs (AMD EPYC, Intel Xeon).", "HSE06-D3(BJ) single point in our DFT code, with a search for lower electronic states (72 atoms): 24 s on one H200.", "ωB97M-V single point in our DFT code, with a search for lower electronic states (72 atoms): 42 s on one H200.", "rev-vdW-DF2 single points on 4 structures in our DFT code, with a search for lower electronic states (85 atoms): 246 s on 16 vCPUs (AMD EPYC).", "RPBE single points on 4 structures in our DFT code, with a search for lower electronic states (85 atoms): 220 s on 16 vCPUs (AMD EPYC).", "HSE06-D3(BJ) single points on 4 structures in our DFT code, with a search for lower electronic states (85 atoms): 1,580 s on 16 vCPUs (AMD EPYC).", "ωB97M-V single points on 4 structures in our DFT code, with a search for lower electronic states (85 atoms): 9,459 s on 16 vCPUs (Intel Xeon).", "r²SCAN+rVV10 force constants by finite differences in our DFT code, 5 runs (72 to 85 atoms): 246 to 3,001 s each on 16 vCPUs (AMD EPYC, Intel Xeon).", "r²SCAN+rVV10 force constants by finite differences in our DFT code, 2 runs (5 to 13 atoms): 177 to 209 s each on 8 vCPUs (AMD EPYC, Intel Xeon)."]}